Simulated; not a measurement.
{"material": "amorphous SiO₂/largely crystalline HfO₂ with an oxide layer of Na", "family": "dipole layers between amorphous silica and largely crystalline hafnia", "design": {"dopant": "Na", "codopant": null, "share": 50}, "added_cations_1e14_per_cm2": {"Na": 7.26}, "method": "Learned potentials made this structure. NEP89 quenched the two films, and PET-MAD relaxed them, and then, with every mass set to 25 u, melted the middle of the stack at 5000 K, held it at 3200 K for 4.5 ps, cooled it to 1400 K in 9 ps and then to 100 K, and relaxed it. r²SCAN at 500 eV (PAW, Γ point, dipole correction) then relaxed it for up to 12 steps, towards 0.12 eV/Å. Atoms tagged 0 stayed where the potentials put them, and those tagged 2 moved as one body. The undoped stacks' and crystalline oxides' values were calculated beforehand in the DFT code, with the same PAW files. A threshold shift is the vacuum step of a blank, which is the same stack with a layer of HfO₂, less this stack's.", "check_against_measurements": "This method missed its check: for six elements, differences between mean shifts were 0.32 V off, where 0.25 was allowed and predicting no change gives 0.44. That supports a large change's direction, and not its size. The other quantities are unchecked. No measured shift was compared for Na.", "limits": "There is no silicon channel, gate metal or fixed charge, and the layer was put at the interface by hand. The potentials have no explicit long-range electrostatics. PET-MAD's energies favour large dipoles more than r²SCAN's do, so it probably exaggerates differences between layers. The slab's free faces can set its gap. The melt's height is fixed by an assumed volume for each oxide, which the added thickness mostly repeats.", "note": "This is one small glass. Its step scatters from glass to glass by 0.6 to 1.2 V, depending on the layer, so only the mean of many is a prediction. A state's shares are as the DFT code divides it among the atoms, and another division would give other shares.", "zero_of_the_shifts": "The blank only adds HfO₂ to HfO₂, which should shift nothing, yet its vacuum step lies 0.26 ± 0.05 V from that of the stack with no layer, for an unknown cause. So the zero of these shifts is unsure by about that much, and those from the blank were mostly more negative than the measured ones.", "threshold_shift_of_all_cells_V": {"mean": -1.595, "standard_error": 0.097, "cells": 127, "mean_from_the_stack_with_no_layer": -1.33}, "r2SCAN": {"vacuum_step_hafnia_less_silica_eV": 3.482, "slab_gap_eV": 0.798, "highest_filled_state_shares": {"Si": 0.0, "O": 0.91, "Hf": 0.05, "Na": 0.04}, "lowest_empty_state_shares": {"Si": 0.28, "O": 0.68, "Hf": 0.0, "Na": 0.04}, "threshold_shift_V": -4.886, "largest_force_left_eV_per_angstrom": 0.085, "dopants": {"Na": {"effective_coordination_number": 3.45, "oxygen_bond_angstrom": 2.278, "share_of_its_oxygens_on_Si": 0.58, "share_of_its_oxygens_on_Hf": 0.5}}, "Si_O_Si_bridges": 45, "oxygens_on_one_Si": 6, "O_O_bonds": 0}, "structure_from_the_learned_potentials": {"cell_angstrom": [10.5, 10.5, 28.0], "elements": "Si O Si O O Si Si O Si O O O O Si O Si O O O O Si O Si O O Si Si Si O O O O Si O O Si O O O Si O O O Si O Si O O O O O O O Si Si O O O O O O O Si Si Si O Si O O Si O O O Hf O O O Hf Hf O Hf O O O O O O O O O O Hf O O O Hf O O O Hf O O O O O Hf O O O Hf O Hf O Hf Hf O Hf O O O O O Hf Hf O Hf Hf O O O Hf O Hf Hf O O Hf O O O Hf O Hf Hf Na Na O Na O O Na Na Na Na O Na", "tags": "000011000110111111111010000111101010110101001101010011001110000000001100122111212212122122211111112122112221221221221211122211112212211221222111111111111111", "positions_angstrom": [[4.75, 7.036, 8.597], [2.42, 5.132, 5.851], [0.911, 1.338, 6.116], [9.968, 1.146, 5.347], [8.108, 9.424, 10.835], [7.291, 5.481, 9.312], [4.015, 5.354, 6.229], [6.361, 6.863, 8.807], [9.177, 10.267, 5.78], [10.075, 8.302, 9.461], [5.466, 1.986, 11.488], [8.077, 5.046, 7.95], [0.438, 2.636, 11.7], [4.255, 1.017, 10.912], [7.722, 3.903, 15.222], [0.828, 8.047, 12.404], [2.3, 4.161, 10.562], [8.287, 6.147, 10.395], [4.465, 0.909, 9.283], [2.127, 8.837, 9.471], [1.434, 4.737, 9.339], [4.184, 5.686, 7.838], [3.221, 8.572, 10.7], [8.884, 2.545, 8.062], [4.571, 6.675, 5.441], [6.017, 2.934, 6.204], [1.333, 4.062, 6.445], [6.857, 2.591, 10.756], [0.153, 6.783, 11.591], [6.673, 4.111, 10.063], [4.027, 9.917, 11.22], [9.097, 10.41, 7.42], [9.536, 3.067, 12.402], [2.568, 8.235, 5.46], [2.825, 1.7, 11.175], [8.727, 3.839, 7.089], [0.228, 9.432, 11.726], [7.058, 1.407, 9.632], [7.56, 3.459, 5.999], [9.691, 5.631, 11.045], [10.188, 4.301, 6.452], [7.911, 1.053, 15.238], [1.618, 2.688, 5.61], [0.97, 7.788, 8.813], [1.614, 6.326, 8.985], [9.619, 9.543, 10.536], [4.386, 8.223, 7.537], [8.155, 2.526, 11.697], [6.209, 0.022, 7.456], [9.999, 0.513, 9.75], [0.701, 8.116, 7.278], [10.209, 9.089, 5.26], [10.374, 4.733, 9.84], [2.053, 3.058, 11.795], [6.171, 10.5, 5.826], [0.667, 1.459, 7.716], [9.389, 4.687, 12.324], [2.552, 3.406, 13.222], [4.224, 7.456, 10.064], [5.818, 1.536, 5.365], [7.659, 10.104, 5.25], [1.819, 3.884, 7.966], [4.148, 8.184, 5.914], [5.887, 1.155, 8.566], [1.2, 8.951, 5.974], [4.926, 4.071, 5.812], [9.696, 1.158, 8.306], [5.078, 9.391, 5.325], [9.621, 2.571, 13.931], [8.555, 2.525, 15.221], [1.77, 10.483, 5.986], [5.759, 2.565, 7.775], [4.154, 7.713, 19.011], [4.302, 2.484, 22.326], [0.301, 9.488, 20.737], [6.701, 4.305, 19.084], [4.032, 2.74, 16.971], [5.312, 9.454, 18.6], [6.968, 7.734, 21.223], [1.414, 5.992, 17.097], [4.304, 5.983, 22.325], [3.158, 0.735, 22.747], [9.196, 9.541, 16.961], [5.601, 7.733, 22.695], [4.181, 4.266, 18.997], [0.304, 5.986, 20.737], [5.552, 9.487, 20.739], [9.18, 5.904, 17.048], [0.349, 4.234, 22.692], [8.078, 2.484, 20.934], [8.08, 5.985, 20.932], [2.792, 4.282, 17.564], [6.681, 7.712, 19.039], [9.434, 4.146, 18.806], [2.8, 0.828, 15.262], [5.36, 6.019, 18.632], [9.412, 0.828, 18.701], [1.435, 0.743, 19.017], [8.408, 4.234, 22.745], [0.017, 5.978, 18.597], [5.549, 2.486, 20.739], [3.16, 7.735, 22.747], [3.906, 6.006, 17.087], [1.446, 7.72, 19.12], [0.298, 2.483, 20.734], [9.553, 2.483, 22.322], [3.157, 4.235, 22.75], [0.678, 8.054, 13.952], [5.599, 4.233, 22.695], [9.556, 9.483, 22.325], [4.228, 0.753, 18.642], [9.553, 5.983, 22.322], [0.352, 0.735, 22.694], [7.922, 4.298, 17.391], [1.717, 4.235, 21.221], [2.83, 9.485, 20.935], [2.75, 0.689, 17.18], [5.552, 5.984, 20.738], [6.666, 9.482, 17.109], [9.474, 7.753, 18.717], [1.46, 4.249, 19.108], [8.41, 0.736, 22.75], [4.304, 9.485, 22.324], [6.967, 0.734, 21.224], [9.359, 2.614, 16.67], [0.046, 9.518, 18.54], [7.992, 7.754, 17.147], [6.65, 5.943, 17.066], [2.827, 2.485, 20.936], [2.831, 5.983, 20.935], [5.317, 2.496, 18.609], [5.6, 0.736, 22.696], [1.716, 0.734, 21.22], [2.744, 7.699, 17.59], [1.517, 2.589, 17.109], [8.079, 9.485, 20.941], [1.718, 7.734, 21.221], [3.913, 9.295, 17.03], [8.41, 7.732, 22.749], [0.351, 7.736, 22.693], [6.966, 4.234, 21.221], [6.821, 2.464, 17.303], [7.874, 0.618, 17.344], [0.122, 2.474, 18.57], [4.242, 2.403, 14.667], [6.853, 5.921, 14.76], [2.436, 8.014, 11.979], [1.863, 0.644, 9.412], [1.451, 9.394, 17.084], [6.691, 0.659, 19.1], [7.635, 8.748, 8.788], [1.258, 2.374, 14.832], [10.198, 6.506, 15.164], [8.904, 9.524, 14.506], [8.11, 7.616, 15.228], [2.362, 9.315, 14.703]]}, "structure_after_r2SCAN": {"cell_angstrom": [10.5, 10.5, 28.0], "elements": "Si O Si O O Si Si O Si O O O O Si O Si O O O O Si O Si O O Si Si Si O O O O Si O O Si O O O Si O O O Si O Si O O O O O O O Si Si O O O O O O O Si Si Si O Si O O Si O O O Hf O O O Hf Hf O Hf O O O O O O O O O O Hf O O O Hf O O O Hf O O O O O Hf O O O Hf O Hf O Hf Hf O Hf O O O O O Hf Hf O Hf Hf O O O Hf O Hf Hf O O Hf O O O Hf O Hf Hf Na Na O Na O O Na Na Na Na O Na", "tags": "000011000110111111111010000111101010110101001101010011001110000000001100122111212212122122211111112122112221221221221211122211112212211221222111111111111111", "positions_angstrom": [[4.75, 7.036, 8.597], [2.42, 5.132, 5.851], [0.911, 1.338, 6.116], [9.968, 1.146, 5.347], [8.033, 9.401, 10.677], [7.287, 5.469, 9.325], [4.015, 5.354, 6.229], [6.361, 6.863, 8.807], [9.177, 10.267, 5.78], [10.055, 8.305, 9.405], [5.482, 1.974, 11.455], [8.077, 5.046, 7.95], [0.44, 2.614, 11.684], [4.253, 1.021, 10.906], [7.523, 3.792, 15.084], [0.779, 8.022, 12.39], [2.282, 4.172, 10.568], [8.291, 6.134, 10.386], [4.467, 0.91, 9.27], [2.117, 8.84, 9.451], [1.422, 4.735, 9.346], [4.184, 5.686, 7.838], [3.198, 8.569, 10.699], [8.884, 2.545, 8.062], [4.571, 6.675, 5.441], [6.017, 2.934, 6.204], [1.333, 4.062, 6.445], [6.868, 2.579, 10.748], [0.17, 6.77, 11.493], [6.661, 4.104, 10.046], [4.003, 9.917, 11.182], [9.097, 10.41, 7.42], [9.54, 3.037, 12.422], [2.568, 8.235, 5.46], [2.841, 1.73, 11.166], [8.727, 3.839, 7.089], [0.157, 9.393, 11.686], [7.072, 1.415, 9.601], [7.56, 3.459, 5.999], [9.692, 5.601, 11.036], [10.188, 4.301, 6.452], [7.782, 0.963, 15.152], [1.618, 2.688, 5.61], [0.97, 7.788, 8.813], [1.604, 6.318, 8.947], [9.559, 9.515, 10.499], [4.386, 8.223, 7.537], [8.188, 2.522, 11.633], [6.209, 0.022, 7.456], [9.962, 0.507, 9.744], [0.701, 8.116, 7.278], [10.209, 9.089, 5.26], [10.352, 4.72, 9.793], [2.044, 3.065, 11.821], [6.171, 10.5, 5.826], [0.667, 1.459, 7.716], [9.42, 4.661, 12.306], [2.54, 3.426, 13.238], [4.193, 7.446, 10.048], [5.818, 1.536, 5.365], [7.659, 10.104, 5.25], [1.819, 3.884, 7.966], [4.148, 8.184, 5.914], [5.887, 1.155, 8.566], [1.2, 8.951, 5.974], [4.926, 4.071, 5.812], [9.696, 1.158, 8.306], [5.078, 9.391, 5.325], [9.557, 2.511, 13.921], [8.394, 2.446, 15.181], [1.77, 10.483, 5.986], [5.759, 2.565, 7.775], [3.923, 7.61, 18.99], [4.058, 2.38, 22.294], [0.057, 9.384, 20.706], [6.466, 4.186, 19.028], [3.818, 2.648, 16.967], [5.086, 9.344, 18.565], [6.724, 7.63, 21.192], [1.183, 5.903, 17.06], [4.06, 5.879, 22.293], [2.914, 0.631, 22.716], [8.97, 9.443, 16.934], [5.356, 7.629, 22.664], [3.948, 4.163, 18.984], [0.06, 5.882, 20.706], [5.308, 9.383, 20.708], [8.955, 5.787, 17.019], [0.105, 4.13, 22.661], [7.834, 2.38, 20.903], [7.836, 5.881, 20.901], [2.573, 4.185, 17.56], [6.448, 7.611, 18.974], [9.182, 4.036, 18.785], [2.623, 0.739, 15.252], [5.134, 5.914, 18.604], [9.174, 0.746, 18.65], [1.199, 0.632, 18.971], [8.164, 4.131, 22.714], [-0.213, 5.871, 18.578], [5.305, 2.382, 20.707], [2.916, 7.631, 22.715], [3.683, 5.903, 17.067], [1.194, 7.621, 19.084], [0.054, 2.379, 20.703], [9.309, 2.379, 22.291], [2.913, 4.131, 22.719], [0.586, 7.979, 13.922], [5.355, 4.13, 22.663], [9.312, 9.38, 22.294], [3.996, 0.648, 18.609], [9.309, 5.879, 22.291], [0.108, 0.632, 22.663], [7.699, 4.194, 17.364], [1.472, 4.131, 21.19], [2.586, 9.382, 20.904], [2.518, 0.598, 17.196], [5.308, 5.88, 20.706], [6.435, 9.39, 17.047], [9.233, 7.648, 18.67], [1.212, 4.159, 19.068], [8.166, 0.632, 22.718], [4.06, 9.381, 22.293], [6.722, 0.631, 21.193], [9.162, 2.576, 16.621], [-0.184, 9.417, 18.519], [7.769, 7.643, 17.125], [6.424, 5.825, 17.018], [2.583, 2.382, 20.905], [2.587, 5.88, 20.904], [5.109, 2.397, 18.582], [5.356, 0.632, 22.665], [1.472, 0.63, 21.189], [2.518, 7.587, 17.59], [1.302, 2.483, 17.099], [7.834, 9.381, 20.91], [1.474, 7.631, 21.19], [3.685, 9.178, 16.99], [8.165, 7.628, 22.718], [0.107, 7.632, 22.662], [6.722, 4.131, 21.19], [6.594, 2.356, 17.214], [7.642, 0.513, 17.312], [-0.108, 2.384, 18.562], [4.289, 2.185, 14.851], [6.618, 5.826, 14.774], [2.387, 8.01, 11.948], [1.721, 0.634, 9.608], [1.219, 9.29, 17.049], [6.458, 0.563, 19.042], [7.7, 8.663, 8.671], [1.187, 2.348, 14.86], [10.06, 6.464, 15.233], [8.822, 9.426, 14.637], [7.938, 7.505, 15.196], [2.256, 9.17, 14.876]]}, "run_times": ["melt and quench of 2 cells with the learned potential PET-MAD, 64 runs (156 atoms): 2,113 to 5,849 s each on 4 vCPUs (AMD EPYC, Intel Xeon).", "r²SCAN relaxation, 127 runs (156 atoms): 108 to 734 s each on 16 vCPUs (AMD EPYC, Intel Xeon).", "HSE06 single point, 4 runs (156 atoms): 373 to 751 s each on 16 vCPUs (AMD EPYC, Intel Xeon)."]}